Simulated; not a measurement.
{"formula": "MgCdO2", "space_group": "Pmmn", "property": "elastic stiffness", "method": {"name": "r²SCAN, from the stresses under strains of about 1% with the atoms relaxed, at 0 K", "program": "dft", "known_error": "In our tests of r²SCAN on semiconductors and insulators without moments, the bulk modulus was typically 6% from the measured one (167 crystals), and the shear modulus 4%, mostly too high (57)."}, "notes": ["The constants are the independent ones, in Voigt's notation, with x along a and y in the plane of a and b.", "The first three moduli are a polycrystal's, as Hill's means of Reuss's and Voigt's bounds, and they give the sound speeds and the Debye temperature. The hydrostatic bulk modulus is a single crystal's, in the limit of zero pressure. The minimum conductivity is Cahill's estimate of what vibrations alone would carry in the same solid fully disordered, at high temperature, and isn't the crystal's.", "An elastically stable crystal can still have unstable vibrations.", "The remaining notes are on the crystal's structure and ground state.", "The gap of an oxide of Zn, Cd, In or tetravalent Sn in r²SCAN is often half the real one."], "caution": "The crystal's structure or ground state is in some doubt; see the notes after the results.", "values": {"bulk_modulus_GPa": 155, "shear_modulus_GPa": 77.1, "young_modulus_GPa": 198, "poisson_ratio": 0.29, "elastically_stable": true, "elastic_constants_GPa": {"C11": 263, "C12": 100, "C13": 85.6, "C22": 241, "C23": 123, "C33": 271, "C44": 83.4, "C55": 64.7, "C66": 87.0}, "density_g_per_cm3": 6.22, "hydrostatic_bulk_modulus_GPa": 155, "bulk_modulus_bounds_GPa": [155, 155], "shear_modulus_bounds_GPa": [76.2, 78.1], "universal_anisotropy_index": 0.12, "bulk_over_shear_modulus": 2.0, "young_moduli_along_x_y_z_GPa": [215, 169, 203], "linear_compressibilities_along_x_y_z_per_TPa": [2.34, 2.18, 1.96], "longitudinal_sound_speed_km_per_s": 6.43, "transverse_sound_speed_km_per_s": 3.52, "mean_sound_speed_km_per_s": 3.93, "debye_temperature_K": 522, "minimum_lattice_thermal_conductivity_W_per_m_K": 1.5}, "structure": {"origin_choice": 2, "cell": {"a": 3.12, "b": 4.499, "c": 6.416}, "sites": [["Mg", "2a", 0.25, 0.25, 0.115], ["Cd", "2a", 0.25, 0.25, 0.6302], ["O", "2b", 0.25, 0.75, 0.101], ["O", "2b", 0.25, 0.75, 0.6537]], "relaxed_in": "r²SCAN", "starting_structure": "a calculated one from the Open Quantum Materials Database"}, "ground_state": {"method": "r²SCAN", "program": "dft", "energy_above_hull_meV_per_atom": 69, "magnetic_order": "none"}, "notes_on_the_results": {"notes": ["The remaining notes are on the crystal's structure and ground state.", "Another structure of this formula, one from OQMD in space group R-3m, lies 10 meV per atom below the crystal."]}, "run_times": {"this_property": ["r²SCAN relaxation in a fixed cell for the elastic constants, 6 runs (8 atoms, 210 k-points, 4 steps): 5 to 10 s each on 16 vCPUs (AMD EPYC), summing to 44 s."]}}